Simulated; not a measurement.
{"formula": "Rb3TlTe2O8", "space_group": "P-3m1", "property": "relaxed structure and formation energy", "method": {"name": "r²SCAN", "program": "our DFT code", "known_error": "On oxides and halides in our tests, it missed measured formation enthalpies by 0.07 eV per atom and volumes by 1% on average. Its competing phases and elements may have used any of our builds. Put on one zero, their energies agreed within 0.13 meV per atom in nine of ten, but about one magnetic run in fifty ended in another state."}, "notes": ["A learned potential took the relaxation's first steps, and DFT finished it. No distortion of lower symmetry was looked for, except any that an order of spins or orbitals brings, so the crystal may be unstable against one.", "The values with spin–orbit coupling rest on a further run, with no atom moved. All the others leave it out. In our tests on six compounds, our DFT code and VASP differed by 0.01 eV per atom on average in the coupling's effect on the formation energy.", "The hull is built from a list of measured and predicted phases of these elements, in the same method. Most of those were relaxed by a learned potential and then loosely by DFT, which in a few left the potential's cell as it was.", "Without spin–orbit coupling, which lowers free atoms of Tl, Pb, Bi and Po, the cohesive energy is too high.", "A label such as Rb1 counts that element's sites, in the structure's order.", "The formation energy is relative to bcc Rb, hcp Tl, trigonal Te and O₂ molecules.", "Our list of phases has no other structure of this formula, so none was compared.", "The gap in r²SCAN is typically 20 to 30% too narrow, by our tests."], "structure": {"cell": {"a": 6.411, "c": 8.219}, "sites": [["Rb", "1a", 0, 0, 0], ["Rb", "2d", "1/3", "2/3", 0.3444], ["Tl", "1b", 0, 0, 0.5], ["Te", "2d", "1/3", "2/3", 0.8015], ["O", "2d", "1/3", "2/3", 0.0219], ["O", "6i", 0.1806, 0.8194, 0.7176]], "relaxed_in": "r²SCAN", "before_relaxation": {"source": "a calculated one from the Alexandria database", "space_group": "P-3m1", "cell": {"a": 6.568, "c": 8.357}, "sites": [["Rb", "1a", 0, 0, 0], ["Rb", "2d", "1/3", "2/3", 0.3349], ["Tl", "1b", 0, 0, 0.5], ["Te", "2d", "1/3", "2/3", 0.7955], ["O", "2d", "1/3", "2/3", 0.0151], ["O", "6i", 0.1815, 0.8185, 0.7135]]}}, "values": {"formation_energy_eV_per_atom": -1.354, "energy_above_hull_meV_per_atom": 36, "cohesive_energy_eV_per_atom": 3.61, "band_gap_eV": 2.73, "gap_is_direct": false, "least_direct_gap_eV": 3.21, "density_g_per_cm3": 4.79, "volume_Å3_per_atom": 20.89, "magnetic_order": "none", "formation_energy_with_spin_orbit_eV_per_atom": -1.332, "band_gap_with_spin_orbit_eV": 2.69, "least_direct_gap_with_spin_orbit_eV": 3.17, "dimensions_of_bonding": 3, "is_polar": false, "nearest_neighbours_Å": {"Te–O": 1.81, "Rb–O": 2.65, "Tl–O": 2.69}, "neighbours": {"Rb1": "12 O (6 at 3.07 and 6 at 3.71 Å) [distorted RbO₁₂ icosahedron]", "Rb2": "10 O (1 at 2.65, 6 at 3.25 and 3 at 3.51 Å)", "Tl": "6 O at 2.69 Å [TlO₆ octahedron, angles 81 to 99°]", "Te": "4 O (1 at 1.81 and 3 at 1.83 Å) [TeO₄ tetrahedron]", "O1": "1 Te at 1.81 Å and 4 Rb (1 at 2.65 and 3 at 3.71 Å)", "O2": "1 Te at 1.83 Å, 1 Tl at 2.69 Å (Te–O–Tl 160°) and 4 Rb (1 at 3.07, 2 at 3.25 and 1 at 3.51 Å)"}, "shortest_distances_of_other_pairs_Å": {"Rb–Te": 3.76, "Rb–Tl": 3.92}, "lowest_mixture_of_other_formulas": [{"formula": "Rb2TeO4", "space_group": "P4_122", "share_of_atoms": 0.75, "formation_energy_eV_per_atom": -1.517, "structure_is_by_analogy": true}, {"formula": "Tl2TeO4", "space_group": "C2/c", "share_of_atoms": 0.25, "formation_energy_eV_per_atom": -1.008, "structure_is_from": "our own calculations"}], "energy_above_that_mixture_meV_per_atom": 36}, "notes_on_the_results": {"notes": ["Through its 6 O, Tl shares corners with 6 Te. Through its 4 O, Te shares corners with 3 Tl. That count leaves out Rb.", "No moments survive from a start with parallel spins.", "The band gap is indirect, from H to A. The least direct gap lies at M."]}, "run_times": {"relaxation_and_ground_state": ["The learned potential PET-MAD, first guess at the structure, which DFT may not use (14 atoms): 10 s on 4 vCPUs (AMD EPYC).", "Our DFT code, r²SCAN single point, 3 runs (14 atoms): from 9 s (18 k-points) to 18 s (144 k-points) on 4 vCPUs (Intel Xeon), summing to 40 s.", "Our DFT code, r²SCAN relaxation (14 atoms, 36 k-points, 6 steps): 16 s on 4 vCPUs (Intel Xeon).", "Our DFT code, r²SCAN single point with band energies, 3 runs (14 atoms, 36 k-points): from 11 s (bands at 6 k-points) to 25 s (bands at 47 k-points) on 4 vCPUs (Intel Xeon), summing to 55 s.", "Our DFT code, r²SCAN+SOC single point with band energies (14 atoms, 18 k-points, bands at 10 k-points): 8 s on 16 vCPUs (Intel Xeon).", "Together these used 10 vCPU-minutes."]}}